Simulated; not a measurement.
{"formula": "HfV2", "space_group": "Fd-3m", "property": "sound speeds, the Debye temperature, and rough estimates of the thermal conductivity", "method": {"name": "Christoffel's equation for sound, starting from the crystal as relaxed in PBE+D3", "program": "dft", "run_in": "PBE+D3", "by_quantity": ["Debye temperature, longitudinal speed of sound, transverse speed of sound: PBE+D3, from the elastic constants"], "in_general": "The elastic constants, from strained cells in the ground state's own method, give the speeds and the Debye temperature. Cahill's model gives the conductivity of a glass, and Slack's formula a rough one for the crystal, with no scattering calculated and the anharmonicity guessed from Poisson's ratio. In our test on 51 measured crystals, with r²SCAN's elastic constants, Slack's was typically off by a factor of 2.6, either way. The ground state's own program gives the stresses. Our own scripts fit the elastic constants to them, and apply the published formulas."}, "values": {"longitudinal_sound_speed_of_a_polycrystal_in_km/s": 4.03, "shear_sound_speed_of_a_polycrystal_in_km/s": 0.67, "Debye_mean_of_the_sound_speeds_in_km/s": 0.77, "highest_sound_speed_in_any_direction_in_km/s": 4.06, "lowest_sound_speed_in_any_direction_in_km/s": 0.61, "acoustic_impedance_of_a_polycrystal_in_MRayl": 39.9, "Debye_temperature_from_the_elastic_constants_in_K": 91, "least_lattice_thermal_conductivity_at_300_K_by_Cahill's_model_in_W/(m_K)": 0.44, "lattice_thermal_conductivity_at_300_K_by_Slack's_formula_in_W/(m_K)": null}, "structure": {"origin_choice": 2, "cell": {"a": 7.218}, "sites": [["Hf", "8a", 0.125, 0.125, 0.125], ["V", "16d", 0.5, 0.5, 0.5]], "relaxed_in": "PBE+D3", "starting_structure": "a measured one from the Crystallography Open Database"}, "notes_on_the_results": {"notes": ["Sound, from the elastic constants by the DFT code's PBE+D3: in a polycrystal 4.03 km/s lengthwise and 0.67 in shear, from a bulk modulus of 155 GPa, a shear modulus of 4.5 GPa and a density of 9.90 g/cm³. Its acoustic impedance is 39.9 MRayl.", "The three waves' speeds in km/s are 4.06, 0.61 and 0.61 along a. Over all directions they range from 0.61 to 4.06.", "Debye temperature: 91 K, from a mean speed of 0.77 km/s, which is over the single crystal's directions and weights the slowest waves most.", "Cahill's model gives 0.44 W/(m K) at 300 K for the conductivity that its lattice would have as a glass, which is roughly the least that it could have.", "In PBE+D3 it is a metal, whose electrons carry and scatter heat, so Slack's estimate is left out."]}, "run_times": {"this_calculation": ["PBE+D3 relaxation in a fixed cell for the elastic constants, 2 runs (6 atoms, 13×13×13 k-mesh, 3 steps): 35 to 36 s each on 16 vCPUs (AMD EPYC)."]}}